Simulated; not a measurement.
{"formula": "La3RhPd2In2Sn", "space_group": "Amm2", "property": "electric field gradients and quadrupole couplings", "method": {"name": "r²SCAN", "program": "our DFT code", "known_error": "In our tests on 74 crystals, 83 quadrupole couplings of various elements lay typically 10% from the measured ones, and within 25% four times in five, though small ones can be far off."}, "notes": ["The gradients are for atoms at rest. Vzz is the tensor's principal value of largest size. A coupling is the size of eQVzz/h, for the isotope's tabulated quadrupole moment Q (Stone, IAEA, INDC(NDS)-0833, 2021). A site's number counts its element's sites in the structure's order.", "Spin–orbit coupling is left out, which can move the gradients at and beside In and Sn. In our tests it moved some heavy elements' by next to nothing, and Bi's in Bi₂Se₃ by over half.", "The gradient at Pd is what is left of large parts that cancel. In our repeats of gradients over 0.3 × 10²¹ V/m² that passed our other checks, our DFT code's and VASP's sizes differed by over a quarter at 3 of 36 sites of Pd and 12 of 55 of Pt."], "caution": "Some of these results are doubtful; see the notes after them.", "values": {"sites": {"La1": {"Vzz_1e21_V_per_m2": 8.91, "asymmetry": 0.11, "isotope": "139La", "quadrupole_coupling_size_MHz": 44.4, "highest_NQR_line_MHz": 9.5}, "La2": {"Vzz_1e21_V_per_m2": 8.44, "asymmetry": 0.36, "isotope": "139La", "quadrupole_coupling_size_MHz": 42.0, "highest_NQR_line_MHz": 8.89}, "Rh": {"Vzz_1e21_V_per_m2": -3.41, "asymmetry": 0.35}, "Pd": {"Vzz_1e21_V_per_m2": 15.2, "asymmetry": 0.26, "isotope": "105Pd", "quadrupole_coupling_size_MHz": 243, "highest_NQR_line_MHz": 71.9}, "In": {"Vzz_1e21_V_per_m2": -6.63, "asymmetry": 0.22, "Vzz_axis": "along a", "isotope": "115In", "quadrupole_coupling_size_MHz": 124, "highest_NQR_line_MHz": 20.5}, "Sn": {"Vzz_1e21_V_per_m2": -10.5, "asymmetry": 0.82}}}, "structure": {"cell": {"a": 4.319, "b": 13.123, "c": 7.57}, "sites": [["La", "2a", 0, 0, 0], ["La", "4d", 0, 0.2039, 0.3827], ["Rh", "2a", 0, 0, 0.5811], ["Pd", "4e", 0.5, 0.1658, 0.0906], ["In", "4e", 0.5, 0.1196, 0.7096], ["Sn", "2b", 0.5, 0, 0.3489]], "relaxed_in": "r²SCAN", "starting_structure": "a calculated one from the Open Quantum Materials Database"}, "ground_state": {"method": "r²SCAN", "program": "our DFT code", "energy_above_hull_meV_per_atom": 8, "magnetic_order": "none"}, "notes_on_the_results": {"notes": ["By Löwdin's projections, In's p orbital along the axis of Vzz holds 0.78 electrons, and the two across it 0.72 each on average. These counts move charge from anions to cations, so they compare only between sites with like neighbours, and to about 0.03 electron. In our tests an imbalance of under 0.2 electron followed the gradient poorly.", "At La1, La2, Rh, Pd and Sn, a coarser mesh of k-points may change the gradient by up to a quarter, or by 0.04 × 10²¹ V/m² where it is small.", "Where the asymmetry is near 1, Vzz's sign and axis say little."]}, "run_times": {"this_property": ["Our DFT code, r²SCAN single point with electric field gradients, 2 runs (9 atoms): 27 s (960 k-points) and 38 s (1,792 k-points) on 16 vCPUs (AMD EPYC).", "Our DFT code, r²SCAN single point (9 atoms, 420 k-points): 71 s on 4 vCPUs (AMD EPYC).", "Together these used 22 vCPU-minutes."]}}